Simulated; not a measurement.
{"formula": "NaNbO3", "space_group": "Pbcm", "property": "relaxed structure and ground state", "method": {"name": "PBE0", "program": "dft", "in_general": "The crystal is relaxed with density functional theory in a plane-wave PAW code, using PBE0, a hybrid functional with a quarter of exact exchange, with spin. DFT starts from a learned potential's guess (PET-MAD or PET-OMat) where that lies near the starting structure, and from the starting structure too where the guess goes far. A few collinear magnetic orders are tried wherever a moment survives, and the relaxation keeps the starting symmetry unless such an order lowers it. All this is at 0 K, for perfectly ordered crystals, without zero-point energy, spin–orbit coupling, a Hubbard U or long-range dispersion forces. Here r²SCAN relaxes each crystal first and searches its magnetic orders. PBE0 then relaxes it again on a coarser k-mesh, and its energy is corrected to the usual mesh by the change that r²SCAN shows between the two. In HSE06, where we tested it, that leaves an error of about 2 meV per atom in an insulator, and up to 20 in a metal. Where both functionals give a crystal no moments and a gap of over 0.15 eV, and r²SCAN shows that the coarser mesh displaces its structure, that is corrected in the same way.", "caveats": ["PBE0 is meant for wide gaps. In our tests, those that it put under 5 eV were 0.5 eV too wide on average, though ZnO's and AgCl's were a little too narrow."]}, "values": {"volume_Å3_per_atom": 11.84, "density_g_per_cm3": 4.6, "formation_energy_eV_per_atom": -2.605, "band_gap_eV": 4.67, "least_direct_gap_eV": 4.67, "magnetic_order": "none"}, "structure": {"cell": {"a": 5.502, "b": 5.581, "c": 15.425}, "sites": [["Na", "4c", 0.2587, 0.25, 0], ["Na", "4d", 0.2592, 0.2044, 0.25], ["Nb", "8e", 0.2439, 0.7223, 0.1252], ["O", "4c", 0.6875, 0.25, 0], ["O", "4d", 0.1881, 0.7735, 0.25], ["O", "8e", 0.0379, 0.0431, 0.1092], ["O", "8e", 0.46, 0.0303, 0.6411]], "relaxed_in": "PBE0", "starting_structure": "a measured one from the Crystallography Open Database", "before_relaxation": {"space_group": "Pbcm", "cell": {"a": 5.501, "b": 5.562, "c": 15.537}, "sites": [["Na", "4c", 0.229, 0.25, 0], ["Na", "4d", 0.229, 0.217, 0.25], ["Nb", "8e", 0.2531, 0.7344, 0.1251], ["O", "4c", 0.678, 0.25, 0], ["O", "4d", 0.213, 0.778, 0.25], ["O", "8e", 0.035, 0.022, 0.113], ["O", "8e", 0.477, 0.051, 0.651]]}}, "measured": ["Measured at an unlisted temperature: a = 5.501 Å, b = 5.562 Å and c = 15.537 Å (Mishchuk et al., Inorganic Materials, 2004; COD 9014348). The relaxed volume is 0.4% smaller. In the measured cell, the relaxed fractional coordinates put every atom within 0.22 Å of its measured place."], "notes_on_the_results": {"notes": ["Relaxed NaNbO₃: space group Pbcm, 40 atoms in the primitive cell, 11.84 Å³ per atom, 4.60 g/cm³", "Neighbours: Na1 has 9 O (3 at 2.36 to 2.38 and 6 at 2.73 to 2.86 Å) [3 more O at 3.10 to 3.14 Å]. Na2 has 10 O (8 at 2.44 to 2.65 and 2 at 3.07 to 3.20 Å) [2 more O at 3.31 Å]. Nb has 6 O at 1.86 to 2.15 Å [NbO₆ octahedron, uneven bonds, angles 83 to 98°]. O1 has 2 Nb at 1.97 Å (158° apart) and 3 Na (1 at 2.36 and 2 at 2.81 Å). O2 has 2 Nb at 1.97 Å (155° apart) and 4 Na (2 at 2.44 to 2.49 and 2 at 3.07 to 3.20 Å). O3 and O4 have 2 Nb (1 at 1.86 and 1 at 2.13 to 2.15 Å) (151 to 163° apart) and 3 Na at 2.38 to 2.86 Å. The shortest Na–Nb distance is 3.27 Å, Na–Na 3.85 Å and Nb–Nb 3.85 Å.", "DFT ends in this structure both from the starting structure and from a learned potential's guess. Those two relaxations were in r²SCAN, from whose result PBE0 went on.", "Formation energy: −2.605 eV per atom, from bcc Na (space group Im-3m), bcc Nb (space group Im-3m) and O₂ molecules.", "Magnetism: no moments.", "r²SCAN had relaxed the crystal to 11.86 Å³ per atom.", "Band gap (PBE0): 4.67 eV, direct, at Γ. On this structure r²SCAN's gap is 2.96 eV, and direct. PBE0 is meant for wide gaps. In our tests, those that it put under 5 eV were 0.5 eV too wide on average, though ZnO's and AgCl's were a little too narrow."]}, "run_times": {"this_calculation": ["The learned potential PET-MAD, first guess at the structure, which DFT may not use (40 atoms): 10 s on 4 vCPUs (AMD EPYC).", "r²SCAN single point, 3 runs (40 atoms): from 14 s (12 k-points) to 20 s (18 k-points, spin-polarised) on 4 vCPUs (AMD EPYC), summing to 54 s.", "r²SCAN single point, 2 runs (40 atoms, 100 k-points): 10 to 25 s each on 16 vCPUs.", "r²SCAN relaxation, 2 runs (40 atoms): 8 s (18 k-points, 5 steps) and 9 s (12 k-points, 8 steps) on 16 vCPUs (AMD EPYC).", "PBE0 relaxation (40 atoms, 12 k-points, 5 steps): 64 s on 16 vCPUs (AMD EPYC).", "r²SCAN single point with band energies, 2 runs (40 atoms, 18 k-points): 11 s (bands at 48 k-points) and 26 s (bands at 37 k-points) on 16 vCPUs (AMD EPYC).", "PBE0 single point with band energies (40 atoms, 18 k-points, bands at 4 k-points): 48 s on 16 vCPUs (AMD EPYC).", "Together these used 58 vCPU-minutes."]}}